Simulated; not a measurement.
{"title": "Selective deposition: binding and first reactions of Si(NCO)₄ [tetrakis(isocyanato)silane] on methylated amorphous SiO₂ (a model of SiOCH), with 2.8 Si–CH₃ and 1.4 OH per nm²", "notation": "A star marks what is bound to the surface. NCO is isocyanato.", "series": [{"series": "Selective deposition: Si(NCO)₄ [tetrakis(isocyanato)silane] on each surface", "what_changes": "the surface"}, {"series": "Selective deposition: each precursor on methylated amorphous SiO₂ (a model of SiOCH), with 2.8 Si–CH₃ and 1.4 OH per nm²", "what_changes": "the precursor"}], "method": {"slab": "The slab was cut from a glass that the learned potential PET-MAD-S 1.6 quenched from the melt, and that r²SCAN+rVV10 relaxed to zero stress. Its lower part is held, and the cut bonds there are capped with H or OH. That potential chose which silanols to condense, and CH₃ then took the place of four of the six OH that were left. One OH lies in the open, and the other is sheltered, on a Si that also bears a CH₃. r²SCAN+rVV10 relaxed that, and found none of a learned potential's annealed forms lower. For this record DFT relaxed all but the 34 held atoms of the slab's 109 (Si₂₉C₄H₂₀O₅₆), in a periodic cell of 12.05 by 12.04 Å at 91° (1.45 nm²) that is 32.5 Å high.", "dft": "Plane-wave PAW DFT, with a cutoff of 540 eV (around which the plane waves fade out), the Γ point alone, Gaussian smearing of 0.01 eV and a dipole correction. Each gas is one molecule in a box, at the same cutoff. Structures were converged on r²SCAN+rVV10's own forces, to 0.03 eV/Å unless a doubt says otherwise, by our optimiser, in which a learned potential only chooses the next point. Each energy is then a single point with a search for lower electronic states, magnetic ones included. The values in HSE06-D3(BJ), optB88-vdW, rev-vdW-DF2 and ωB97M-V are such single points on r²SCAN+rVV10's structures, and not those methods' own minima or saddles.", "search_for_poses": "Poses of the whole molecule were proposed by the learned potential PET-MAD-S 1.6.0 and another learned potential, from 240 starts and by brief heating. DFT relaxed 7 of the lowest. The bound state is the lowest that stayed whole, of those and of the reactions' own starts, and a lower one may exist.", "search_for_reactions": "The sorts of reaction were chosen by rule, from the molecule's groups and the face's sites. Each was searched with the potential PET-MAD (PET-MAD-S 1.6, learned from r²SCAN without spin), with D3(BJ) added, from many docked starts at a few sites of each kind and from the lowest poses, by climbing from half-made bonds and by driving them. A second search with a learned potential proposed further paths. DFT followed the likeliest paths of the likeliest sorts, going by their tops and by how firmly their products are held. A product is its own path's, and a lower one may lie at another site. A saddle has a negative curvature in DFT, and was followed down on both sides. No barrier was searched for between the gas, the bound state and a path's own start. A lower path, or another reaction altogether, may exist.", "warnings": "The optimiser's points go through the program's interface for dynamics, which can warn of a trajectory's energy whenever the search jumps to an unrelated structure. A real change of electronic state at a given structure shows against its single point, and is then listed as a doubt.", "states": "All of these are r²SCAN+rVV10's, unless a key names another method. An atom's number is its place in the cell, and a bonded neighbour is any atom within about 1.3 times the sum of the covalent radii, which at a saddle can be a mere contact. Energies count from the surface before the step, with any arriving gas far away. An imaginary wavenumber is from DFT's curvature along a direction that the optimiser's model gave, so its size is a lower limit. A slab's gap and edges are those of the whole thin slab at its k-points, surface states and underside included, so they aren't the material's own. Where a molecule has no bound empty level, its LUMO is a state of its box. The dipole is the whole cell's, and is positive where its positive end is on top. Lists of vibrations hold the other atoms still, and so can give a smaller imaginary one. Positions are those of the molecule and the atoms that hold it, with the vacuum along +z."}, "known_errors": ["This method's transition states missed our check against measurements: r²SCAN+rVV10 put 18 of 19, mostly of small molecules on silicon and metals, lower against the gas than experiments do, and was off by 0.38 eV on average (76% of their mean size, or 3.7 decades in a rate at 250 °C), and rev-vdW-DF2 by 0.30 eV (59%). A second check judged r²SCAN+rVV10's mean errors by pass marks that we fixed beforehand. Its measurements are mostly of small molecules, and its desorptions mostly of weakly bound ones, near 200 K. The 55 free-energy barriers to desorption from metals were 22% off, mostly too high, which passes, but is no better than guessing one value for all (rev-vdW-DF2 was 30% off, mostly too low, and misses). Without Au and Ag r²SCAN+rVV10's error is 32%, which would miss. The 31 on bare oxides and graphite were 18% off, which passes (rev-vdW-DF2 was 29% off, and misses). The 20 prefactors of desorption were 1.5 decades off, mostly too high, which only just passes, but is no better than guessing one value for all. The 16 free-energy barriers to a first reaction on metals were 26% off, mostly too low, which misses (rev-vdW-DF2 was 26% off, mostly too low, and misses). The 14 free-energy barriers to a layer's decomposition on metals were 51% off, mostly too high, which misses, and is no better than guessing one value for all (rev-vdW-DF2 was 50% off, and misses). The worst was four times too high, in a perfect layer that left its fragments no free site, and 3 more layers gave no value. The 10 chances that a precursor reacts at a collision were 4.2 decades off, too high in 8, which misses, and is no better than guessing one value for all (rev-vdW-DF2 was 4.0 decades off, too high in 8, and misses). About half of those references are our estimates from the dose that saturates a face, whereas the calculation is for its best site. The 12 chances that H₂ or CH₄ reacts at a collision with a metal were 1.6 decades off, too high in 12, which passes (rev-vdW-DF2 was 1.0 decades off, too high in 10, and passes). The 43 full layers' densities were 27% off, which misses. On metals the outcome was right for 42 of 43 molecules that react on heating, and 18 of 27 that leave whole, which misses. Another 5 of its slowest cases hadn't ended. No rate was checked for a precursor of Mo, Ru or Hf, on a native oxide, or for any precursor on a layer.", "In r²SCAN+rVV10, 39 bound states moved by 0.02 eV on average (1% of the binding), and by 0.2 eV at most. The tops of 34 fastest reactions moved by 0.11 eV (11% of the barrier): four were lower by 0.1 to 0.5 eV, and three were higher, the worst by 0.8 and 1.2 eV. Once a slower reaction's top fell by 0.5 eV, which made it the fastest. Both searches share their potentials and their rules for sites, so they can miss the same path.", "Outside the rates, energies are electronic ones, extrapolated to no smearing, with no zero-point, thermal or entropy terms and no spin–orbit coupling. They hold for this slab and coverage, and the slab's size wasn't varied for this case.", "The face is one ideal slab, without steps, defects or impurities other than any that its description names, and it carries one such molecule in each cell.", "These are calculated steps on ideal slabs, and no forecast of whether or where a film grows, even where the methods agree. A rule that we built on such steps called 22 of 50 published cases of selective deposition rightly (44%), where always saying “no selectivity” gets 25.", "The SiOCH slab may not be in its lowest form. "], "doubts": ["This is one patch of 1.5 nm² of one glass, whose sites differ from each other and from other patches'. It has strained small rings, and hollows about 5 Å deep. Its methyls are all on top, where a real low-k film also has them inside, and often pores."], "binding": {"value": {"quantity": "adsorption energy, which is negative where it binds. With its sign turned it's the barrier to desorption, if none lies in the way of adsorption", "eV": {"r²SCAN+rVV10": -0.93, "HSE06-D3(BJ)": -0.95, "optB88-vdW": -1.06, "rev-vdW-DF2": -0.71, "ωB97M-V": -0.98}, "agreement": "The slab's 5 methods with dispersion agree on the sign, and span 0.35 eV, or 38% of r²SCAN+rVV10's value."}, "relaxed_poses_above_the_lowest_in_r²SCAN+rVV10_eV": "0.00 (it reacted), 0.02 (it reacted), 0.04 (it reacted), 0.30, 0.30, 0.30, 0.37. These are the relaxations' own energies, before any search for a lower magnetic state.", "held_by": "1 hydrogen bond between its O and the face's H", "shortest_distances_Å": {"its O to the face's H": 2.24}, "states": {"the surface alone": {"bonded_neighbours_Å": {"O73": "Si75 1.61, Si67 1.63", "H107": "O106 0.96"}, "bader_charges_e": {"O73": -1.67, "H107": 0.61}, "gap_eV": {"r²SCAN+rVV10": 6.29, "HSE06-D3(BJ)": 7.33}, "band_edges_from_the_vacuum_eV": {"r²SCAN+rVV10": {"highest_filled": -7.73, "lowest_empty": -1.43}, "HSE06-D3(BJ)": {"highest_filled": -8.57, "lowest_empty": -1.24}}, "dipole_e_Å": -0.13}, "the free molecule": {"bonded_neighbours_Å": {"Si110": "N119 1.68, N122 1.68, N116 1.68, N113 1.69", "O111": "C112 1.16", "C121": "O120 1.16, N122 1.20"}, "bader_charges_e": {"Si110": 3.31, "O111": -1.17, "C121": 2.14}, "homo_lumo_gap_eV": {"r²SCAN+rVV10": 6.81, "HSE06-D3(BJ)": 7.68}}, "the bound molecule": {"bonded_neighbours_Å": {"O73": "Si75 1.61, Si67 1.63", "H107": "O106 0.96", "Si110": "N119 1.68, N122 1.68, N116 1.69, N113 1.70", "O111": "C112 1.17", "C121": "O120 1.16, N122 1.20"}, "bader_charges_e": {"O73": -1.67, "H107": 0.62, "Si110": 3.3, "O111": -1.19, "C121": 2.14, "sum over the atoms from the gas": -0.02}, "gap_eV": {"r²SCAN+rVV10": 6.26, "HSE06-D3(BJ)": 7.19}, "dipole_e_Å": -0.17}}, "vibrations": {"method": "r²SCAN+rVV10, harmonic, with imaginary wavenumbers written as negative", "moving_atoms": "C4N4O4Si", "zero_point_energy_less_the_reactants_eV": 0.05, "wavenumbers_per_cm": [2416, 2361, 2343, 2336, 1502, 1483, 1470, 1456, 755, 744, 737, 658, 630, 623, 619, 616, 613, 608, 604, 510, 355, 330, 290, 253, 238, 130, 124, 102, 94, 87, 78, 70, 69, 57, 50, 47, 42, 36, 25]}, "positions_Å": "Si67 3.35 10.28 13.96; O73 2.28 9.46 14.88; Si75 1.13 8.46 14.35; O106 -1.09 12.95 15.87; H107 -1.51 13.48 16.56; Si110 2.53 13.52 16.76; O111 -0.80 14.69 18.30; C112 0.33 14.54 18.02; N113 1.50 14.43 17.77; O114 5.80 11.82 17.93; C115 4.89 12.52 17.74; N116 3.98 13.29 17.61; O117 4.09 15.33 13.61; C118 3.47 14.85 14.48; N119 2.79 14.40 15.36; O120 0.25 10.38 16.99; C121 1.02 11.21 16.72; N122 1.84 12.03 16.39"}, "reactions": [{"sort": "exchange of its NCO with the face's O–H", "equation": "O–H* + Si(NCO)₄ → O–Si(NCO)₃* + HNCO", "reacting_bonds": {"where_the_path's_search_began": "at an OH bonded to one Si, with that group's own hydrogen", "bonds_to_form": ["H107–N113", "Si110–O106"], "bonds_to_break": ["O106–H107", "Si110–N113"]}, "outcome": "One saddle was found on the path. The product has a lower form, which a learned potential found and DFT relaxed, and the way to it wasn't calculated.", "values": [{"quantity": "barrier, from the bound molecule to the highest saddle", "eV": {"r²SCAN+rVV10": 1.47, "HSE06-D3(BJ)": 1.42, "optB88-vdW": 1.44, "rev-vdW-DF2": 1.3, "ωB97M-V": 1.58}, "agreement": "The slab's 5 methods with dispersion span 0.28 eV, or 19% of r²SCAN+rVV10's value."}, {"quantity": "energy of the highest saddle, from the reactants apart", "eV": {"r²SCAN+rVV10": 0.54, "HSE06-D3(BJ)": 0.47, "optB88-vdW": 0.38, "rev-vdW-DF2": 0.6, "ωB97M-V": 0.6}, "agreement": "The slab's 5 methods with dispersion agree on the sign, and span 0.22 eV, or 41% of r²SCAN+rVV10's value."}, {"quantity": "reaction energy with all the products on the surface, from the reactants apart", "eV": {"r²SCAN+rVV10": -1.19, "HSE06-D3(BJ)": -1.27, "optB88-vdW": -1.41, "rev-vdW-DF2": -1.08, "ωB97M-V": -1.23}, "agreement": "The slab's 5 methods with dispersion agree on the sign, and span 0.33 eV, or 28% of r²SCAN+rVV10's value."}, {"quantity": "reaction energy with the by-product in the gas, from the reactants apart", "eV": {"r²SCAN+rVV10": -0.72, "HSE06-D3(BJ)": -0.8, "optB88-vdW": -0.85, "rev-vdW-DF2": -0.66, "ωB97M-V": -0.74}, "agreement": "The slab's 5 methods with dispersion agree on the sign, and span 0.19 eV, or 26% of r²SCAN+rVV10's value."}, {"quantity": "the same, with the product in its settled form", "eV": {"r²SCAN+rVV10": -0.85, "HSE06-D3(BJ)": -0.93, "optB88-vdW": -0.98, "rev-vdW-DF2": -0.75, "ωB97M-V": -0.88}, "agreement": "The slab's 5 methods with dispersion agree on the sign, and span 0.23 eV, or 27% of r²SCAN+rVV10's value."}, {"quantity": "desorption energy of the by-product, which includes the surface's relaxation afterwards, with no barrier searched for", "eV": {"r²SCAN+rVV10": 0.47, "HSE06-D3(BJ)": 0.48, "optB88-vdW": 0.56, "rev-vdW-DF2": 0.42, "ωB97M-V": 0.49}, "agreement": "The slab's 5 methods with dispersion agree on the sign, and span 0.14 eV, or 30% of r²SCAN+rVV10's value."}], "states": [{"state": "the path's start", "is": "a minimum", "energy_eV": -0.86, "lengths_Å": {"H107–N113": 2.01, "Si110–O106": 3.44, "O106–H107": 0.97, "Si110–N113": 1.71}, "bonded_neighbours_Å": {"O106": "H107 0.97, Si71 1.62", "H107": "O106 0.97", "Si110": "N116 1.68, N119 1.68, N122 1.69, N113 1.71", "N113": "C112 1.21, Si110 1.71"}, "bader_charges_e": {"O106": -1.45, "H107": 0.61, "Si110": 3.3, "N113": -1.77, "sum over the atoms from the gas": 0.0}, "gap_eV": {"r²SCAN+rVV10": 6.23, "HSE06-D3(BJ)": 7.25}, "dipole_e_Å": -0.25}, {"state": "the saddle", "is": "a saddle", "energy_eV": 0.54, "lengths_Å": {"H107–N113": 1.44, "Si110–O106": 1.76, "O106–H107": 1.08, "Si110–N113": 2.07}, "angles_deg": {"O106–H107–N113": 127, "Si110–N113–H107": 70, "H107–O106–Si110": 91, "N113–Si110–O106": 72}, "imaginary_wavenumber_per_cm": 481, "bonded_neighbours_Å": {"O106": "H107 1.08, Si71 1.68, Si110 1.76", "H107": "O106 1.08", "Si110": "N116 1.70, N122 1.70, N119 1.75, N113 2.07, O106 1.76", "N113": "C112 1.21, Si110 2.07"}, "bader_charges_e": {"O106": -1.57, "H107": 0.64, "Si110": 3.3, "N113": -1.63}, "gap_eV": {"r²SCAN+rVV10": 5.41, "HSE06-D3(BJ)": 6.34}, "dipole_e_Å": -0.71}, {"state": "the path's end", "is": "a minimum", "energy_eV": -1.19, "lengths_Å": {"H107–N113": 1.01, "Si110–O106": 1.62, "O106–H107": 2.4, "Si110–N113": 3.69}, "bonded_neighbours_Å": {"O106": "Si110 1.62, Si71 1.62", "H107": "N113 1.01", "Si110": "O106 1.62, N116 1.68, N119 1.69, N122 1.69", "N113": "H107 1.01, C112 1.21"}, "bader_charges_e": {"O106": -1.68, "H107": 0.49, "Si110": 3.32, "N113": -1.37}, "gap_eV": {"r²SCAN+rVV10": 6.0, "HSE06-D3(BJ)": 6.96}, "dipole_e_Å": -0.39}, {"state": "the surface after the step", "is": "a minimum", "lengths_Å": {"Si110–O106": 1.61}, "bonded_neighbours_Å": {"O106": "Si110 1.61, Si71 1.62", "Si110": "O106 1.61, N116 1.68, N119 1.68, N122 1.70"}, "bader_charges_e": {"O106": -1.68, "Si110": 3.32}, "gap_eV": {"r²SCAN+rVV10": 6.23, "HSE06-D3(BJ)": 7.15}, "band_edges_from_the_vacuum_eV": {"r²SCAN+rVV10": {"highest_filled": -7.85, "lowest_empty": -1.62}, "HSE06-D3(BJ)": {"highest_filled": -8.56, "lowest_empty": -1.41}}, "dipole_e_Å": -0.29}, {"state": "the leaving gas", "is": "a molecule of CHNO", "lengths_Å": {"H107–N113": 1.01}, "bonded_neighbours_Å": {"H107": "N113 1.01", "N113": "H107 1.01, C112 1.21"}, "bader_charges_e": {"H107": 0.47, "N113": -1.35}, "homo_lumo_gap_eV": {"r²SCAN+rVV10": 7.01, "HSE06-D3(BJ)": 7.81}}, {"state": "the settled product", "bonded_neighbours_Å": {"O106": "Si110 1.60, Si71 1.62", "Si110": "O106 1.60, N119 1.68, N116 1.69, N122 1.69"}, "bader_charges_e": {"O106": -1.68, "Si110": 3.32}, "gap_eV": {"r²SCAN+rVV10": 6.16, "HSE06-D3(BJ)": 7.09}, "dipole_e_Å": -0.35}], "vibrations_at_its_top": {"method": "r²SCAN+rVV10, harmonic, with imaginary wavenumbers written as negative", "moving_atoms": "C4HN4O5Si", "zero_point_energy_less_the_reactants_eV": -0.05, "wavenumbers_per_cm": [2390, 2347, 2337, 2327, 2146, 1479, 1458, 1443, 1392, 977, 908, 757, 707, 689, 677, 638, 632, 628, 623, 621, 620, 611, 523, 433, 385, 355, 334, 304, 238, 205, 182, 108, 88, 72, 68, 63, 56, 49, 42, 40, 28, 20, 19, 13, -433]}, "positions_Å": {"the saddle": "Si71 10.29 0.68 14.42; O106 11.39 0.94 15.66; H107 12.25 1.59 15.68; Si110 11.86 0.20 17.19; O111 15.52 2.39 16.84; C112 14.41 2.00 16.77; N113 13.27 1.63 16.70; O114 15.30 -1.59 17.86; C115 14.22 -1.25 17.60; N116 13.08 -0.98 17.33; O117 9.73 -3.10 17.48; C118 10.14 -2.02 17.28; N119 10.49 -0.89 17.06; O120 11.69 3.19 19.60; C121 11.57 2.16 19.07; N122 11.38 1.08 18.57", "the surface after the step": "Si71 10.31 0.68 14.45; O106 11.26 0.82 15.76; Si110 11.58 0.06 17.14; O114 15.51 0.28 17.54; C115 14.38 0.04 17.40; N116 13.23 -0.25 17.26; O117 10.15 -3.63 17.68; C118 10.46 -2.53 17.44; N119 10.73 -1.39 17.18; O120 10.13 3.14 18.99; C121 10.59 2.12 18.68; N122 11.08 1.04 18.43"}}, {"sort": "a reaction in which the face's Si–C bond parts", "equation": "Si(NCO)₄ → SiC₄N₄O₄(CH₃)*, with what it took from the face in brackets", "reacting_bonds": {"where_the_path's_search_began": "as in a pose that reacted while it was relaxed", "bonds_to_form": ["N122–Si79", "C121–C90"], "bonds_to_break": ["Si79–C90"]}, "outcome": "One saddle was found on the path.", "values": [{"quantity": "barrier, from the bound molecule to the highest saddle", "eV": {"r²SCAN+rVV10": 2.81, "HSE06-D3(BJ)": 2.87, "optB88-vdW": 2.83, "rev-vdW-DF2": 2.61, "ωB97M-V": 2.97}, "agreement": "The slab's 5 methods with dispersion span 0.36 eV, or 13% of r²SCAN+rVV10's value."}, {"quantity": "energy of the highest saddle, from the reactants apart", "eV": {"r²SCAN+rVV10": 1.88, "HSE06-D3(BJ)": 1.92, "optB88-vdW": 1.78, "rev-vdW-DF2": 1.9, "ωB97M-V": 1.99}, "agreement": "The slab's 5 methods with dispersion agree on the sign, and span 0.21 eV, or 11% of r²SCAN+rVV10's value."}, {"quantity": "reaction energy with all the products on the surface, from the reactants apart", "eV": {"r²SCAN+rVV10": -1.2, "HSE06-D3(BJ)": -1.28, "optB88-vdW": -1.22, "rev-vdW-DF2": -1.03, "ωB97M-V": -1.35}, "agreement": "The slab's 5 methods with dispersion agree on the sign, and span 0.32 eV, or 27% of r²SCAN+rVV10's value."}], "notes": ["Where two minima follow each other on the path, the saddle between them wasn't located. They can differ in conformation or in bonding."], "states": [{"state": "the saddle", "is": "a saddle", "energy_eV": 1.88, "lengths_Å": {"N122–Si79": 1.98, "C121–C90": 1.97, "Si79–C90": 2.07}, "angles_deg": {"C90–Si79–N122": 78, "Si79–C90–C121": 75}, "imaginary_wavenumber_per_cm": 483, "bonded_neighbours_Å": {"Si79": "O70 1.64, O80 1.66, O68 1.72, N122 1.98, C90 2.07", "C90": "H91 1.09, H93 1.10, H92 1.10, Si79 2.07", "C121": "O120 1.17, N122 1.29", "N122": "C121 1.29, Si110 1.72, Si79 1.98"}, "bader_charges_e": {"Si79": 3.25, "C90": -0.62, "C121": 1.85, "N122": -1.83, "sum over the atoms from the gas": -0.34}, "gap_eV": {"r²SCAN+rVV10": 5.17, "HSE06-D3(BJ)": 6.17}, "dipole_e_Å": -0.19}, {"state": "the path's end", "is": "a minimum", "energy_eV": -1.2, "lengths_Å": {"N122–Si79": 1.74, "C121–C90": 1.49, "Si79–C90": 3.31}, "bonded_neighbours_Å": {"Si79": "O70 1.61, O80 1.64, O68 1.65, N122 1.74", "C90": "H93 1.09, H91 1.09, H92 1.09, C121 1.49", "C121": "O120 1.23, N122 1.39, C90 1.49", "N122": "C121 1.39, Si79 1.74, Si110 1.76"}, "bader_charges_e": {"Si79": 3.31, "C90": 0.01, "C121": 1.45, "N122": -1.97, "sum over the atoms from the gas": -0.97}, "gap_eV": {"r²SCAN+rVV10": 5.15, "HSE06-D3(BJ)": 6.26}, "dipole_e_Å": -0.73}]}], "rates": {"about": "Rates are by transition-state theory, from each named method's energies on r²SCAN+rVV10's structures, with a value for each temperature. The spread is the range of the methods' logarithms. rev-vdW-DF2 and optB88-vdW are close kin, so their agreement shows little. Gases are ideal, with their translation, rigid rotation, symmetry number and spin. Calculated vibrations are r²SCAN+rVV10's harmonic ones, of the whole molecule and of the surface's light atoms that it engages. A small imaginary one counts as real, and any under 50 cm⁻¹ is raised to that. Estimated vibrations come from a rule of ours, which turns a gas's rigid motions into soft vibrations and is fitted to calculated ones, so their prefactors are only typical ones. On 919 calculated states, most of them outside that fit, it misses the free energy's thermal part by 12% on average (about 13-fold in a rate at 280 °C), and by far more with bulky ligands, so it's shifted to match a like calculated state where there is one. Every site is taken to cover 0.2 nm², to match the calculated one, to ignore its neighbours and to trap each molecule that strikes it while it's empty. Desorption follows from that by detailed balance. “At once” marks a constant over kT/h, about 10¹³ s⁻¹, where this theory fails and no spread is given. A reaction's rate is how fast an unreacted site is converted for good, if that were its only reaction. A product can fall back until its by-product leaves, or until a further step uses it up, which is assumed to take a second. Only the time that a site spends unreacted is counted, so a rate can exceed that step's. The rate includes the wait for a molecule, so it can't exceed the collisions, and methods that all reach that limit may still differ on the barrier. Tunnelling, other conformers and a weakly bound molecule's free gliding are left out, so the spread isn't the whole error. These are single steps on an ideal face, and not rates of growth.", "celsius": [150, 250, 350, 450], "gas_pressure_Pa": 10, "log10_collisions_with_a_site_per_second": [4.3, 4.2, 4.2, 4.1], "the_whole_molecule": {"vibrations": "calculated", "entropy_of_adsorption_J_per_mol_K_at_250_C_and_1_bar": -220, "desorption": {"log10_prefactor_per_second_at_250_C": 19.5, "arrhenius_activation_energy_eV_at_250_C": {"r²SCAN+rVV10": 0.82, "optB88-vdW": 0.95, "HSE06-D3(BJ)": 0.84, "ωB97M-V": 0.87}, "log10_rate_constant_per_second": {"r²SCAN+rVV10": [9.7, 11.6, 12.8, "at once"], "rev-vdW-DF2": [12.4, "at once", "at once", "at once"], "optB88-vdW": [8.2, 10.3, 11.8, 12.8], "HSE06-D3(BJ)": [9.5, 11.4, 12.7, "at once"], "ωB97M-V": [9.1, 11.1, 12.4, "at once"], "spread": [4.2, null, null, null]}}, "log10_share_of_sites_taken_if_it_did_not_react": {"r²SCAN+rVV10": [-5.4, -7.4, -8.7, -9.6], "rev-vdW-DF2": [-8.1, -9.5, -10.5, -11.1], "optB88-vdW": [-3.9, -6.1, -7.6, -8.7], "HSE06-D3(BJ)": [-5.2, -7.2, -8.5, -9.5], "ωB97M-V": [-4.8, -6.9, -8.3, -9.2], "spread": [4.2, 3.4, 2.9, 2.4]}}, "reactions": [{"equation": "O–H* + Si(NCO)₄ → O–Si(NCO)₃* + HNCO", "vibrations": "calculated", "over_its_transition_state_from_the_bound_molecule": {"log10_prefactor_per_second_at_250_C": 12.8, "arrhenius_activation_energy_eV_at_250_C": {"r²SCAN+rVV10": 1.37, "rev-vdW-DF2": 1.2, "optB88-vdW": 1.34, "HSE06-D3(BJ)": 1.32, "ωB97M-V": 1.48}, "log10_rate_constant_per_second": {"r²SCAN+rVV10": [-3.6, -0.4, 1.7, 3.2], "rev-vdW-DF2": [-1.6, 1.2, 3.0, 4.4], "optB88-vdW": [-3.2, -0.1, 1.9, 3.4], "HSE06-D3(BJ)": [-2.9, 0.1, 2.1, 3.6], "ωB97M-V": [-4.8, -1.5, 0.8, 2.5], "spread": [3.2, 2.7, 2.2, 1.9]}}, "log10_reverse_rate_constant_per_second": {"r²SCAN+rVV10": [-8.3, -4.5, -2.0, -0.1], "rev-vdW-DF2": [-7.6, -4.0, -1.5, 0.3], "optB88-vdW": [-9.0, -5.1, -2.5, -0.6], "HSE06-D3(BJ)": [-8.4, -4.6, -2.1, -0.2], "ωB97M-V": [-9.4, -5.4, -2.8, -0.8], "spread": [1.8, 1.4, 1.3, 1.1]}, "desorption_of_its_by_product": {"log10_prefactor_per_second_at_250_C": 15.3, "arrhenius_activation_energy_eV_at_250_C": {"r²SCAN+rVV10": 0.36, "rev-vdW-DF2": 0.31, "optB88-vdW": 0.46, "HSE06-D3(BJ)": 0.37, "ωB97M-V": 0.38}, "log10_rate_constant_per_second": {"r²SCAN+rVV10": [10.9, 11.8, 12.3, 12.7], "rev-vdW-DF2": [11.6, 12.3, 12.8, 13.1], "optB88-vdW": [9.8, 10.9, 11.6, 12.1], "HSE06-D3(BJ)": [10.9, 11.8, 12.3, 12.7], "ωB97M-V": [10.7, 11.6, 12.2, 12.6], "spread": [1.8, 1.4, 1.2, 1.0]}}, "log10_chance_that_a_colliding_molecule_reacts_before_it_leaves": {"r²SCAN+rVV10": [-13.3, -12.0, -11.2, -10.5], "rev-vdW-DF2": [-13.9, -12.6, -11.6, -10.9], "optB88-vdW": [-11.4, -10.5, -9.9, -9.4], "HSE06-D3(BJ)": [-12.4, -11.3, -10.6, -10.0], "ωB97M-V": [-13.9, -12.6, -11.6, -10.9], "spread": [2.5, 2.1, 1.7, 1.5]}, "log10_rate_per_site_per_second_if_it_were_the_only_reaction": {"r²SCAN+rVV10": [-9.0, -7.8, -7.0, -6.4], "rev-vdW-DF2": [-9.6, -8.3, -7.4, -6.8], "optB88-vdW": [-7.1, -6.3, -5.7, -5.3], "HSE06-D3(BJ)": [-8.1, -7.1, -6.4, -5.9], "ωB97M-V": [-9.6, -8.3, -7.4, -6.8], "spread": [2.5, 2.0, 1.7, 1.5]}}, {"equation": "Si(NCO)₄ → SiC₄N₄O₄(CH₃)*, with what it took from the face in brackets", "vibrations": "calculated and estimated", "over_its_transition_state_from_the_bound_molecule": {"log10_prefactor_per_second_at_250_C": 12.8, "log10_rate_constant_per_second": {"r²SCAN+rVV10": [-19.5, -13.4, -9.2, -6.1], "rev-vdW-DF2": [-17.1, -11.4, -7.5, -4.7], "optB88-vdW": [-19.8, -13.6, -9.3, -6.3], "HSE06-D3(BJ)": [-20.2, -13.9, -9.6, -6.5], "ωB97M-V": [-21.4, -14.9, -10.4, -7.2], "spread": [4.3, 3.5, 2.9, 2.5]}}, "log10_rate_per_site_per_second_if_it_were_the_only_reaction": {"r²SCAN+rVV10": [-25.0, -20.7, -17.8, -15.7], "rev-vdW-DF2": [-25.2, -20.9, -18.0, -15.9], "optB88-vdW": [-23.7, -19.7, -17.0, -15.0], "HSE06-D3(BJ)": [-25.4, -21.1, -18.2, -16.0], "ωB97M-V": [-26.2, -21.7, -18.7, -16.5], "spread": [2.5, 2.0, 1.7, 1.5]}}]}, "run_times": ["placing of the adsorbate's starts, by geometry alone: 4 s on 4 vCPUs (Intel Xeon).", "relaxations with a learned potential, and not DFT, 2 runs (122 atoms): 3 to 59 s each on one shared H100.", "anneals by molecular dynamics, and relaxations with a learned potential, and not DFT, 3 runs (118 to 122 atoms): 26 to 61 s each on one shared H100.", "search for poses with the learned potential PET-MAD-S 1.6.0 and D3 (122 atoms): 2,536 s on 16 vCPUs (AMD EPYC).", "r²SCAN+rVV10 relaxation, with the learned potential PET-MAD choosing the steps, 15 runs (109 to 122 atoms): 42 to 353 s each on 16 vCPUs (AMD EPYC, Intel Xeon).", "r²SCAN+rVV10 single point, with a search for lower electronic states, 17 runs (109 to 122 atoms): 48 to 286 s each on 16 vCPUs (AMD EPYC, Intel Xeon).", "r²SCAN+rVV10 relaxation of a molecule in the DFT code, with the learned potential PET-MAD choosing the steps, 2 runs (4 to 13 atoms): 21 to 42 s each on 8 vCPUs (AMD EPYC).", "r²SCAN+rVV10 single point of a molecule in the DFT code, with a search for lower electronic states, 2 runs (4 to 13 atoms): 16 to 39 s each on 8 vCPUs (AMD EPYC).", "search for the step's paths with the learned potential PET-MAD and D3(BJ) (122 atoms): 3,591 s on 16 vCPUs (AMD EPYC).", "first guesses at the step's saddles with the learned potential PET-MAD and D3(BJ) (122 atoms): 411 s on 16 vCPUs (Intel Xeon).", "searches for saddles and their ends with a learned potential, and not DFT, 3 runs (122 atoms): 44 to 155 s each on one shared H100.", "turning groups about their bonds, with no energies: 3 s on 4 vCPUs (AMD EPYC).", "checks of the proposed structures with the learned potential PET-MAD and D3(BJ) (122 atoms): 644 s on 8 vCPUs (AMD EPYC).", "r²SCAN+rVV10 search for saddles and their ends in the DFT code, with the learned potential PET-MAD choosing the steps, 2 runs (122 atoms): 634 to 2,078 s each on 32 vCPUs (AMD EPYC, Intel Xeon).", "rev-vdW-DF2 single point, with a search for lower electronic states, 3 runs (109 to 122 atoms): 34 to 178 s each on 16 vCPUs (AMD EPYC, Intel Xeon).", "optB88-vdW single point, with a search for lower electronic states, 3 runs (109 to 122 atoms): 39 to 195 s each on 16 vCPUs (AMD EPYC, Intel Xeon).", "HSE06-D3(BJ) single point, with a search for lower electronic states, 2 runs (118 to 122 atoms): 217 to 337 s each on 16 vCPUs (AMD EPYC, Intel Xeon).", "ωB97M-V single point, with a search for lower electronic states, 2 runs (118 to 122 atoms): 899 to 2,496 s each on 16 vCPUs (Intel Xeon).", "rev-vdW-DF2 single point of a molecule in the DFT code, with a search for lower electronic states, 2 runs (4 to 13 atoms): 12 to 60 s each on 8 vCPUs (AMD EPYC, Intel Xeon).", "optB88-vdW single point of a molecule in the DFT code, with a search for lower electronic states, 2 runs (4 to 13 atoms): 13 to 60 s each on 8 vCPUs (AMD EPYC, Intel Xeon).", "HSE06-D3(BJ) single point of a molecule in the DFT code, with a search for lower electronic states (13 atoms): 37 s on 16 vCPUs (AMD EPYC).", "ωB97M-V single point of a molecule in the DFT code, with a search for lower electronic states (13 atoms): 242 s on 16 vCPUs (Intel Xeon).", "HSE06-D3(BJ) single point of a molecule in the DFT code, with a search for lower electronic states (4 atoms): 14 s on 8 vCPUs (AMD EPYC).", "ωB97M-V single point of a molecule in the DFT code, with a search for lower electronic states (4 atoms): 52 s on 8 vCPUs (AMD EPYC).", "HSE06-D3(BJ) single point, with a search for lower electronic states (109 atoms): 16 s on one H200.", "ωB97M-V single point, with a search for lower electronic states (109 atoms): 32 s on one H200.", "rev-vdW-DF2 single points on 4 structures in the DFT code, with a search for lower electronic states (122 atoms): 186 s on 16 vCPUs (AMD EPYC).", "optB88-vdW single points on 4 structures in the DFT code, with a search for lower electronic states (122 atoms): 326 s on 16 vCPUs (AMD EPYC).", "HSE06-D3(BJ) single points on 4 structures in the DFT code, with a search for lower electronic states (122 atoms): 1,952 s on 16 vCPUs (Intel Xeon).", "ωB97M-V single points on 4 structures in the DFT code, with a search for lower electronic states (122 atoms): 12,579 s on 16 vCPUs (Intel Xeon).", "rev-vdW-DF2 single points on 3 structures in the DFT code, with a search for lower electronic states (122 atoms): 416 s on 16 vCPUs (Intel Xeon).", "optB88-vdW single points on 3 structures in the DFT code, with a search for lower electronic states (122 atoms): 145 s on 16 vCPUs (AMD EPYC).", "HSE06-D3(BJ) single points on 3 structures in the DFT code, with a search for lower electronic states (122 atoms): 1,204 s on 16 vCPUs (Intel Xeon).", "ωB97M-V single points on 3 structures in the DFT code, with a search for lower electronic states (122 atoms): 5,841 s on 16 vCPUs (Intel Xeon).", "r²SCAN+rVV10 force constants by finite differences in the DFT code, 7 runs (109 to 122 atoms): 140 to 2,401 s each on 16 vCPUs (AMD EPYC, Intel Xeon).", "r²SCAN+rVV10 force constants by finite differences in the DFT code, 2 runs (4 to 13 atoms): 148 to 1,872 s each on 8 vCPUs (Intel Xeon)."]}